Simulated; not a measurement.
{"material": "amorphous SiO₂/largely crystalline HfO₂ with an oxide layer of 75% Ge and 25% Ti", "family": "dipole layers between amorphous silica and largely crystalline hafnia", "design": {"dopant": "Ge", "codopant": "Ti", "share": 25}, "added_cations_1e14_per_cm2": {"Ge": 5.44, "Ti": 1.81}, "method": "Learned potentials made this structure. NEP89 quenched the two films, and PET-MAD relaxed them, and then, with every mass set to 25 u, melted the middle of the stack at 5000 K, held it at 3200 K for 4.5 ps, cooled it to 1400 K in 9 ps and then to 100 K, and relaxed it. r²SCAN at 500 eV (PAW, Γ point, dipole correction) then relaxed it for up to 12 steps, towards 0.12 eV/Å. Atoms tagged 0 stayed where the potentials put them, and those tagged 2 moved as one body. The undoped stacks' and crystalline oxides' values were calculated beforehand in the DFT code, with the same PAW files. A threshold shift is the vacuum step of a blank, which is the same stack with a layer of HfO₂, less this stack's.", "check_against_measurements": "This method missed its check: for six elements, differences between mean shifts were 0.32 V off, where 0.25 was allowed and predicting no change gives 0.44. That supports a large change's direction, and not its size. The other quantities are unchecked. No measured shift was compared for Ge. Measured with Ti alone, in other stacks: about +0.25 V for 1 nm of its oxide (Maeng et al., Applied Physics Letters 96, 082905, 2010).", "limits": "There is no silicon channel, gate metal or fixed charge, and the layer was put at the interface by hand. The potentials have no explicit long-range electrostatics. PET-MAD's energies favour large dipoles more than r²SCAN's do, so it probably exaggerates differences between layers. The slab's free faces can set its gap. The melt's height is fixed by an assumed volume for each oxide, which the added thickness mostly repeats.", "note": "This is one small glass. Its step scatters from glass to glass by 0.6 to 1.2 V, depending on the layer, so only the mean of many is a prediction. A state's shares are as the DFT code divides it among the atoms, and another division would give other shares.", "zero_of_the_shifts": "The blank only adds HfO₂ to HfO₂, which should shift nothing, yet its vacuum step lies 0.26 ± 0.05 V from that of the stack with no layer, for an unknown cause. So the zero of these shifts is unsure by about that much, and those from the blank were mostly more negative than the measured ones. This layer's mean shift is negative from the blank and positive from the stack with no layer, so the calculation doesn't show which way it moves a threshold.", "threshold_shift_of_all_cells_V": {"mean": -0.03, "standard_error": 0.064, "cells": 124, "mean_from_the_stack_with_no_layer": 0.237}, "r2SCAN": {"vacuum_step_hafnia_less_silica_eV": -1.532, "slab_gap_eV": 3.166, "highest_filled_state_shares": {"O": 0.94, "Si": 0.0, "Hf": 0.06, "Ge": 0.0, "Ti": 0.0}, "lowest_empty_state_shares": {"O": 0.22, "Si": 0.0, "Hf": 0.03, "Ge": 0.04, "Ti": 0.71}, "threshold_shift_V": -0.095, "largest_force_left_eV_per_angstrom": 0.075, "dopants": {"Ge": {"effective_coordination_number": 4.15, "oxygen_bond_angstrom": 1.772, "share_of_its_oxygens_on_Si": 0.36, "share_of_its_oxygens_on_Hf": 0.45}, "Ti": {"effective_coordination_number": 4.84, "oxygen_bond_angstrom": 1.904, "share_of_its_oxygens_on_Si": 0.18, "share_of_its_oxygens_on_Hf": 0.82}}, "Si_O_Si_bridges": 43, "oxygens_on_one_Si": 11, "O_O_bonds": 0}, "structure_from_the_learned_potentials": {"cell_angstrom": [10.5, 10.5, 29.0], "elements": "O O O Si O Si Si Si O O O O O O Si O Si Si O O O O O O Si O Si O O Si Si Si O Si O O O Si Si O O O O O O O O Si O O O Si O Si O O O O O O Si O Si O Si O Si O Si O Si O O O O O O O Hf O O O O O O Hf Hf Hf O Hf O Hf O O Hf O O O O O O O O O O Hf O O Hf O O O O Hf O Hf Hf O O O O Hf O Hf O O Hf O O O Hf Hf O O Hf Hf Hf Hf O Hf Hf O O Hf O O O Ge O O Ge O Ge Ge O O Ge O O O Ti O O O O Ge Ti O", "tags": "101000111111111001111000110001010101111100111011101011100000001001110000112112112122122211111222121211211222112211112222212112211111212222212221111111111111111111111111", "positions_angstrom": [[5.977, 7.859, 11.389], [4.009, 0.845, 5.691], [2.02, 0.136, 13.333], [4.506, 9.771, 5.806], [3.148, 3.468, 6.158], [2.521, 4.906, 6.754], [3.438, 5.027, 9.717], [8.252, 3.106, 8.828], [3.706, 9.129, 11.875], [9.843, 5.701, 10.771], [10.232, 0.15, 12.055], [2.402, 8.09, 13.976], [4.177, 9.931, 14.402], [8.626, 4.992, 16.831], [7.034, 1.949, 14.156], [4.399, 2.02, 8.051], [7.486, 9.611, 5.997], [5.29, 2.726, 9.17], [7.996, 0.618, 13.827], [5.822, 1.751, 10.294], [6.594, 0.318, 18.442], [7.993, 0.663, 5.856], [10.472, 0.589, 6.24], [8.596, 8.468, 5.583], [5.227, 9.296, 11.299], [7.15, 5.778, 10.244], [9.773, 7.464, 6.139], [3.448, 8.718, 5.094], [9.188, 4.302, 8.268], [3.072, 9.406, 13.347], [3.411, 1.947, 6.753], [8.395, 4.988, 10.959], [0.634, 7.739, 5.249], [6.711, 1.204, 11.488], [2.069, 1.305, 7.411], [1.926, 5.149, 10.277], [1.31, 6.339, 12.463], [7.221, 5.012, 13.86], [0.875, 6.234, 10.89], [8.414, 3.438, 10.414], [2.666, 6.396, 6.046], [0.243, 10.16, 8.636], [9.232, 8.834, 10.132], [4.255, 3.668, 9.981], [7.332, 1.533, 15.906], [9.349, 5.873, 6.066], [5.455, 9.738, 9.748], [1.852, 6.571, 13.989], [0.965, 7.628, 9.99], [8.902, 1.745, 8.134], [6.665, 3.293, 8.458], [9.834, 4.478, 6.779], [4.38, 6.101, 10.461], [8.979, 9.835, 11.378], [8.002, 0.487, 10.829], [1.863, 9.152, 6.935], [10.144, 7.732, 7.715], [6.03, 9.548, 5.224], [9.42, 3.087, 5.974], [0.948, 4.583, 6.928], [9.185, 1.55, 6.534], [3.348, 5.159, 8.112], [5.845, 6.739, 10.217], [7.209, 9.273, 7.56], [2.166, 7.961, 5.82], [7.014, 2.374, 12.542], [10.444, 8.578, 9.093], [8.078, 4.98, 12.528], [1.078, 0.036, 7.296], [4.611, 9.432, 7.403], [5.838, 8.989, 8.358], [5.655, 7.423, 8.746], [3.029, 0.744, 19.993], [5.265, 4.277, 16.406], [1.701, 4.299, 23.853], [0.623, 7.681, 20.24], [3.168, 7.646, 19.961], [4.14, 0.79, 23.903], [9.922, 0.738, 18.522], [5.783, 4.504, 20.266], [1.736, 2.553, 21.896], [6.41, 5.945, 18.197], [1.7, 0.799, 23.85], [6.953, 7.794, 23.854], [5.19, 7.0, 16.136], [5.578, 4.294, 22.38], [0.33, 4.296, 22.378], [8.246, 6.042, 23.478], [0.556, 0.961, 20.213], [7.365, 6.983, 16.551], [9.336, 7.406, 17.056], [1.952, 2.571, 19.761], [0.711, 6.292, 18.147], [4.143, 4.292, 23.904], [5.578, 0.792, 22.381], [9.391, 0.795, 23.906], [1.029, 1.767, 17.724], [1.738, 9.544, 21.896], [2.885, 2.025, 15.501], [9.394, 4.294, 23.903], [8.569, 7.704, 19.565], [5.607, 5.182, 13.769], [9.709, 2.547, 22.088], [0.587, 6.396, 15.014], [3.191, 4.25, 20.035], [8.244, 9.542, 23.479], [9.714, 9.547, 22.09], [4.461, 2.542, 22.09], [2.161, 9.397, 19.818], [3.782, 9.448, 18.388], [6.988, 6.045, 21.894], [9.712, 6.045, 22.084], [3.048, 5.607, 14.589], [7.436, 3.349, 16.814], [5.881, 7.857, 20.179], [7.433, 2.29, 19.849], [8.243, 2.544, 23.48], [4.463, 9.541, 22.088], [6.989, 9.539, 21.897], [6.952, 4.296, 23.85], [1.702, 7.793, 23.847], [7.294, 9.363, 19.705], [1.739, 6.041, 21.891], [7.425, 5.788, 19.932], [3.558, 5.95, 18.169], [4.463, 6.042, 22.087], [0.327, 0.798, 22.38], [5.716, 0.998, 20.365], [6.517, 8.536, 17.772], [8.693, 10.03, 17.498], [2.009, 5.884, 19.782], [4.58, 0.874, 18.636], [9.394, 7.792, 23.9], [6.164, 2.824, 18.311], [0.33, 7.793, 22.375], [5.581, 7.792, 22.38], [2.994, 6.041, 23.476], [2.993, 2.544, 23.479], [4.143, 7.791, 23.904], [4.66, 4.282, 18.553], [2.994, 9.541, 23.478], [6.986, 2.543, 21.897], [6.95, 0.793, 23.85], [4.707, 7.621, 18.425], [0.795, 4.028, 16.307], [8.704, 2.325, 18.082], [0.205, 1.717, 14.782], [4.688, 5.54, 15.25], [8.339, 4.13, 19.949], [5.872, 10.478, 12.182], [4.262, 0.994, 15.175], [5.044, 0.482, 16.64], [0.342, 0.306, 13.7], [8.393, 9.435, 14.123], [8.507, 0.54, 20.07], [0.722, 4.226, 20.188], [10.173, 7.781, 18.629], [10.083, 9.511, 14.625], [7.534, 3.553, 14.667], [5.389, 1.947, 14.299], [10.413, 5.623, 16.515], [8.375, 8.798, 12.511], [7.341, 8.87, 15.394], [7.717, 6.244, 14.759], [0.574, 9.357, 18.429], [1.268, 2.36, 16.052], [7.052, 10.309, 16.743], [3.538, 2.581, 18.284]]}, "structure_after_r2SCAN": {"cell_angstrom": [10.5, 10.5, 29.0], "elements": "O O O Si O Si Si Si O O O O O O Si O Si Si O O O O O O Si O Si O O Si Si Si O Si O O O Si Si O O O O O O O O Si O O O Si O Si O O O O O O Si O Si O Si O Si O Si O Si O O O O O O O Hf O O O O O O Hf Hf Hf O Hf O Hf O O Hf O O O O O O O O O O Hf O O Hf O O O O Hf O Hf Hf O O O O Hf O Hf O O Hf O O O Hf Hf O O Hf Hf Hf Hf O Hf Hf O O Hf O O O Ge O O Ge O Ge Ge O O Ge O O O Ti O O O O Ge Ti O", "tags": "101000111111111001111000110001010101111100111011101011100000001001110000112112112122122211111222121211211222112211112222212112211111212222212221111111111111111111111111", "positions_angstrom": [[6.008, 7.838, 11.388], [4.009, 0.845, 5.691], [2.062, 0.153, 13.302], [4.506, 9.771, 5.806], [3.148, 3.468, 6.158], [2.521, 4.906, 6.754], [3.446, 5.021, 9.718], [8.258, 3.102, 8.83], [3.75, 9.113, 11.906], [9.854, 5.69, 10.781], [10.279, 0.144, 12.02], [2.387, 8.114, 13.994], [4.176, 9.93, 14.446], [8.649, 4.993, 16.81], [7.054, 1.968, 14.138], [4.399, 2.02, 8.051], [7.486, 9.611, 5.997], [5.294, 2.716, 9.171], [8.056, 0.668, 13.805], [5.82, 1.728, 10.29], [6.614, 0.33, 18.454], [7.993, 0.663, 5.856], [10.472, 0.589, 6.24], [8.596, 8.468, 5.583], [5.261, 9.278, 11.311], [7.168, 5.773, 10.207], [9.773, 7.464, 6.139], [3.448, 8.718, 5.094], [9.188, 4.302, 8.268], [3.095, 9.41, 13.363], [3.411, 1.947, 6.753], [8.4, 4.991, 10.949], [0.634, 7.739, 5.249], [6.727, 1.197, 11.48], [2.069, 1.305, 7.411], [1.939, 5.147, 10.293], [1.31, 6.352, 12.469], [7.204, 5.026, 13.848], [0.881, 6.232, 10.895], [8.425, 3.438, 10.414], [2.666, 6.396, 6.046], [0.243, 10.16, 8.636], [9.236, 8.829, 10.133], [4.259, 3.658, 9.98], [7.353, 1.544, 15.887], [9.349, 5.873, 6.066], [5.473, 9.726, 9.759], [1.843, 6.594, 13.993], [0.97, 7.622, 9.989], [8.902, 1.745, 8.134], [6.67, 3.282, 8.464], [9.834, 4.478, 6.779], [4.397, 6.092, 10.455], [9.004, 9.844, 11.372], [8.03, 0.501, 10.824], [1.863, 9.152, 6.935], [10.144, 7.732, 7.715], [6.03, 9.548, 5.224], [9.42, 3.087, 5.974], [0.948, 4.583, 6.928], [9.185, 1.55, 6.534], [3.348, 5.159, 8.112], [5.86, 6.73, 10.207], [7.209, 9.273, 7.56], [2.166, 7.961, 5.82], [7.006, 2.381, 12.522], [10.446, 8.575, 9.092], [8.05, 4.998, 12.51], [1.078, 0.036, 7.296], [4.611, 9.432, 7.403], [5.838, 8.989, 8.358], [5.655, 7.423, 8.746], [3.082, 0.782, 20.023], [5.263, 4.309, 16.407], [1.753, 4.322, 23.858], [0.659, 7.705, 20.243], [3.193, 7.694, 19.975], [4.192, 0.813, 23.908], [9.953, 0.754, 18.516], [5.828, 4.533, 20.27], [1.788, 2.576, 21.901], [6.431, 5.984, 18.205], [1.752, 0.822, 23.854], [7.005, 7.817, 23.858], [5.199, 7.02, 16.123], [5.63, 4.316, 22.384], [0.381, 4.319, 22.382], [8.298, 6.066, 23.482], [0.607, 0.975, 20.202], [7.364, 7.014, 16.537], [9.332, 7.405, 17.081], [1.996, 2.602, 19.771], [0.741, 6.313, 18.146], [4.195, 4.315, 23.908], [5.629, 0.815, 22.386], [9.442, 0.818, 23.91], [1.053, 1.763, 17.688], [1.79, 9.567, 21.9], [2.917, 2.047, 15.494], [9.445, 4.317, 23.908], [8.607, 7.741, 19.583], [5.59, 5.185, 13.764], [9.761, 2.57, 22.092], [0.573, 6.417, 15.015], [3.235, 4.285, 20.046], [8.296, 9.565, 23.484], [9.766, 9.57, 22.094], [4.513, 2.565, 22.095], [2.186, 9.446, 19.817], [3.796, 9.492, 18.396], [7.04, 6.068, 21.899], [9.764, 6.068, 22.089], [3.037, 5.636, 14.603], [7.462, 3.356, 16.8], [5.916, 7.887, 20.184], [7.47, 2.321, 19.845], [8.295, 2.567, 23.485], [4.514, 9.564, 22.092], [7.041, 9.562, 21.901], [7.004, 4.319, 23.855], [1.754, 7.816, 23.852], [7.329, 9.388, 19.711], [1.79, 6.064, 21.896], [7.458, 5.813, 19.931], [3.581, 5.991, 18.192], [4.515, 6.065, 22.092], [0.378, 0.821, 22.385], [5.764, 1.041, 20.37], [6.53, 8.568, 17.769], [8.708, 10.06, 17.499], [2.048, 5.919, 19.784], [4.61, 0.912, 18.648], [9.446, 7.815, 23.905], [6.194, 2.857, 18.31], [0.381, 7.816, 22.38], [5.633, 7.814, 22.385], [3.045, 6.064, 23.48], [3.044, 2.567, 23.483], [4.194, 7.814, 23.909], [4.694, 4.321, 18.556], [3.046, 9.564, 23.482], [7.038, 2.566, 21.902], [7.001, 0.816, 23.855], [4.723, 7.666, 18.434], [0.824, 4.042, 16.305], [8.725, 2.339, 18.07], [0.245, 1.749, 14.742], [4.685, 5.561, 15.245], [8.379, 4.16, 19.944], [5.918, 10.458, 12.188], [4.285, 1.007, 15.176], [5.066, 0.521, 16.653], [0.385, 0.333, 13.664], [8.435, 9.488, 14.127], [8.544, 0.565, 20.067], [0.768, 4.252, 20.189], [10.201, 7.794, 18.626], [10.13, 9.55, 14.614], [7.535, 3.569, 14.646], [5.411, 1.942, 14.29], [10.428, 5.628, 16.52], [8.396, 8.831, 12.522], [7.379, 8.906, 15.392], [7.7, 6.246, 14.759], [0.589, 9.374, 18.425], [1.295, 2.375, 16.026], [7.067, 10.335, 16.752], [3.565, 2.615, 18.298]]}, "run_times": ["melt and quench of 2 cells with the learned potential PET-MAD, 64 runs (168 atoms): 2,478 to 6,967 s each on 4 vCPUs (AMD EPYC, Intel Xeon).", "r²SCAN relaxation, 127 runs (168 atoms): 91 to 1,007 s each on 16 vCPUs (AMD EPYC, Intel Xeon).", "HSE06 single point, 4 runs (168 atoms): 656 to 1,028 s each on 16 vCPUs (AMD EPYC, Intel Xeon)."]}